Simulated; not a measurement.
{"formula": "Cr2TeO6", "space_group": "P4_2/mnm", "property": "dielectric response", "method": {"name": "r²SCAN+U (U = 1 eV on Cr) finite displacements for the vibrations and the Born charges, by forces and Berry phases, and HSE06 perturbation theory for the electronic permittivity, at 0 K, in its magnetic order", "program": "dft", "known_error": "In our tests of this method on magnetic insulators in which HSE06 gave a value, most of them with a U, the electronic permittivity was typically 5% from the measured one (12 crystals, whose mean errors reached 10%), and the static one typically 7% (15, many measured at room temperature, whose mean errors reached 21%)."}, "notes": ["Perturbation theory here doesn't take r²SCAN with spin, so the electronic permittivity is HSE06's, on the same structure.", "The indices and the reflectance, at normal incidence, hold well below the gap and above the vibrations, and the polarisability is by Clausius and Mossotti's relation. A single permittivity is a mean over directions, and the single index and the reflectance follow from the mean electronic permittivity. The principal indices are listed lowest first, and the birefringence is their spread.", "Tensors have x along a and y in the plane of a and b, and a Born tensor is that of the atom at its site's listed position, with a row for each direction of the field. An element's sites are numbered in the structure's order.", "The listed frequencies are harmonic, at Γ and transverse, with each degenerate set given once. Stability away from Γ wasn't calculated.", "The values leave out spin–orbit coupling.", "The remaining notes are on the crystal's structure and ground state.", "In our tests on oxides, the gap in r²SCAN with a U missed measured ones by 0.5 eV on average, and was about as often too wide as too narrow.", "r²SCAN+U can choose the wrong magnetic order, or give one to a crystal that really has none."], "values": {"static_permittivity": 10.0, "electronic_permittivity": 4.58, "ionic_permittivity": 5.46, "refractive_index": 2.14, "principal_refractive_indices": [2.084, 2.084, 2.246], "birefringence": 0.162, "reflectance_below_the_gap": 0.132, "electronic_polarisability_Å3_per_formula_unit": 12.2, "static_permittivity_tensor": [[10.1, 0, 0], [0, 10.1, 0], [0, 0, 9.98]], "electronic_permittivity_tensor": [[4.34, 0, 0], [0, 4.34, 0], [0, 0, 5.04]], "born_charges_e": [{"site": "Cr", "mean": 3.38, "tensor": [[3.21, 0.6, 0], [0.6, 3.21, 0], [0, 0, 3.72]]}, {"site": "Te", "mean": 5.67, "tensor": [[5.61, 0.88, 0], [0.88, 5.61, 0], [0, 0, 5.79]]}, {"site": "O1", "mean": -2.15, "tensor": [[-2.08, -0.99, 0], [-0.99, -2.08, 0], [0, 0, -2.28]]}, {"site": "O2", "mean": -2.04, "tensor": [[-1.97, -0.84, 0.01], [-0.84, -1.97, 0.01], [0.09, 0.09, -2.17]]}], "infrared_active_frequencies_cm-1": [140, 275, 315, 323, 368, 372, 528, 553, 603, 609, 659, 763], "permittivity_that_each_adds": [0.0, 0.16, 0.32, 0.79, 0.01, 1.05, 1.62, 0.32, 0.0, 0.31, 0.87, 0.01], "other_optical_frequencies_cm-1": [127, 209, 214, 226, 272, 288, 298, 326, 336, 343, 378, 390, 406, 504, 538, 556, 578, 610, 661, 672, 680, 681, 754, 761, 786], "highest_polar_longitudinal_frequency_cm-1": 811}, "structure": {"cell": {"a": 4.561, "c": 9.028}, "sites": [["Cr", "4e", 0, 0, 0.335], ["Te", "2a", 0, 0, 0], ["O", "4f", 0.3001, 0.3001, 0], ["O", "8j", 0.3075, 0.3075, 0.3366]], "relaxed_in": "r²SCAN+U (U = 1 eV on Cr)", "starting_structure": "a measured one from the Crystallography Open Database"}, "ground_state": {"method": "r²SCAN+U", "program": "dft", "energy_above_hull_meV_per_atom": 0, "magnetic_order": "antiferromagnetic"}, "notes_on_the_results": {"notes": ["Of the 5.46 that the ions add to the mean permittivity, 1.62 comes from the vibration at 528 cm⁻¹ (kinetic energy 69% O and 25% Cr), 1.05 from that at 372 cm⁻¹ (67% Cr, 21% Te and 12% O) and 0.87 from that at 659 cm⁻¹ (91% O). The lowest vibration that adds 0.1 or more is at 275 cm⁻¹ (66% O, 23% Te and 11% Cr), and adds 0.16. The polar vibrations' mean frequency, weighted by what each adds and taken over inverse squares, is 425 cm⁻¹.", "The lowest optical vibration's kinetic energy is 100% O, and the highest one's 100% O.", "The structure's symmetry forbids piezoelectricity.", "For comparison, the crystal was relaxed again and calculated wholly in PBEsol, with a U of 2.8 eV on Cr. Its volume there is the same. That gives a mean electronic permittivity of 5.69 and a static one of 11.2, with the lowest vibration at 111 cm⁻¹. That relaxation, and any run in PBEsol with phonons or Berry phases, count in this record's times, but not in its values."]}, "run_times": {"this_property": ["r²SCAN+U finite-difference Γ-point phonons with their ground state (18 atoms, 72 k-points, spin-polarised): 5.0 min on 16 vCPUs (AMD EPYC).", "r²SCAN+U single point with Berry-phase polarisation, 13 runs (18 atoms, 196 k-points, spin-polarised): 50 s to 1.8 min each on 16 vCPUs (AMD EPYC), summing to 17 min.", "HSE06 single point (18 atoms, 32 k-points, spin-polarised): 54 s on 16 vCPUs (AMD EPYC).", "HSE06 DFPT permittivity and Born charges with their ground state (18 atoms, 32 k-points, spin-polarised): 8.0 min on 32 vCPUs (Intel Xeon).", "PBEsol+U single point, 2 runs (18 atoms, spin-polarised): 13 s (75 k-points) and 65 s (192 k-points) on 4 vCPUs (AMD EPYC).", "PBEsol+U relaxation (18 atoms, 75 k-points, spin-polarised, 6 steps): 2.0 min on 4 vCPUs (AMD EPYC).", "PBEsol+U single point with band energies (18 atoms, 192 k-points, bands at 59 k-points, spin-polarised): 24 s on 16 vCPUs (AMD EPYC).", "PBEsol+U single point with band energies (18 atoms, 192 k-points, bands at 3 k-points, spin-polarised): 27 s on 4 vCPUs (AMD EPYC).", "PBEsol+U DFPT Γ-point phonons, permittivity and Born charges with their ground state (18 atoms, 72 k-points, 576-point k-mesh for the field's response in a reduced basis, spin-polarised): 9.2 min on 16 vCPUs (AMD EPYC).", "Together these used 13 vCPU-hours."]}}